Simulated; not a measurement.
{"formula": "LaNb2O6", "space_group": "C2/m", "property": "orbital make-up of the electronic states", "method": {"name": "r²SCAN, with Löwdin's projections of the states", "program": "our DFT code", "known_error": "In our tests on 61 crystals, our DFT code and VASP agreed within 0.05 eV on a centre and 1 point on a share nine times in ten, but another choice of orbitals often changes a share by 10 to 60% of itself, and typically moves a centre by 0.1 eV, or by 0.3 for an early metal's d and 0.7 for a metal's p."}, "notes": ["Our DFT code projects the states on free atoms' orbitals, made orthogonal by Löwdin's method, and our own script averages over energy, so counts and shares are approximate.", "A shell's centre is the mean energy of the middle 80% of its filled states, over all its element's atoms, and its marks are the means around their 10% and 90% points. Its count includes its share of the bonds, so a formally empty shell has one too.", "What a shell has below the lowest energy that is counted, as in the 2s bands of N, O and F, is left out, so its count can be short.", "Energies are from the Fermi level, and states are counted down to −12 eV. A shell may have gaps between its marks, so its centre is a mean and needn't be a level. Weight in a distant band can pull a mark far out, and the centre too.", "Densities of states are of both spins, and are converged to about 5%, except beside narrow peaks and in dips. Those at the Fermi level are averaged over about 0.1 eV, so beside a steep edge they take in its tail.", "The rest of the states lies in shells that aren't named, such as most elements' outer s, or in no orbital, as between the atoms. Most metals' empty p shells aren't projected on, so their neighbours' counts and shares take in part of that weight.", "The d shell of La is wide enough to take in part of the neighbours' states, so its weight in the filled states and at the Fermi level can be too high.", "The f shell of La is empty in the free atom, so its count is mixed in from other states, and its weight in the filled states and at the Fermi level depends much on the projection."], "values": {"filled_shells": {"La 5d": {"electrons_per_atom": 1.0, "centre_eV": -5.75, "lower_mark_eV": -7.3, "upper_mark_eV": -4.2}, "La 4f": {"electrons_per_atom": 0.2, "centre_eV": -4.57, "lower_mark_eV": -6.3, "upper_mark_eV": -3.6}, "Nb 4d": {"electrons_per_atom": 2.7, "centre_eV": -6.13, "lower_mark_eV": -7.7, "upper_mark_eV": -1.5}, "O 2p": {"electrons_per_atom": 4.8, "centre_eV": -5.32, "lower_mark_eV": -7.3, "upper_mark_eV": -3.8}}, "states_at_the_fermi_level_per_eV_per_atom": 0.078, "mean_states_per_eV_per_atom_in_ranges_from_the_fermi_level": {"−1.5 to 0 eV": 0.074, "−0.3 to 0 eV": 0.097, "0 to 0.3 eV": 0.086, "0 to 1.5 eV": 0.4}, "shares_at_the_fermi_level_percent": {"Nb 4d": 73, "O 2p": 22, "La 5d": 1, "the rest": 4}, "states_at_the_fermi_level_per_eV_per_atom_of_its_element": {"La 5d": 0.008, "La 4f": 0.003, "Nb 4d": 0.25, "O 2p": 0.025}}, "structure": {"cell": {"a": 9.614, "b": 4.064, "c": 7.246, "beta": 115.12}, "sites": [["La", "2a", 0, 0, 0], ["Nb", "4i", 0.1837, 0, 0.5978], ["O", "4i", 0.0121, 0, 0.679], ["O", "4i", 0.3042, 0, 0.4044], ["O", "4i", 0.3432, 0, 0.8624]], "relaxed_in": "r²SCAN", "starting_structure": "a calculated one from the Alexandria database"}, "ground_state": {"method": "r²SCAN", "program": "our DFT code", "energy_above_hull_meV_per_atom": 70, "magnetic_order": "none"}, "notes_on_the_results": {"notes": ["Within 1.5 eV of the Fermi level the density of states, per eV and atom and averaged over about 0.1 eV, is highest (1.00) at +1.45 eV. Unaveraged, it is under 0.002, as in a gap or a very light band, from about −3.30 to −0.95 eV."]}, "run_times": {"this_property": ["Our DFT code, r²SCAN single point with density of states (9 atoms, 10×10×10 k-mesh, 19×19×19 k-mesh for the density of states): 64 s on 16 vCPUs (AMD EPYC)."]}}